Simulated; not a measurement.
{"formula": "BaCaZnTe3", "space_group": "Cmcm", "property": "spin–orbit splittings at the band edges", "method": {"name": "r²SCAN with spin–orbit coupling", "program": "dft", "known_error": "In our tests on 11 semiconductors with no atom heavier than tellurium, r²SCAN's split-off energies were typically 5% under the measured ones (in Carrier and Wei, arXiv:cond-mat/0403409), while its gaps are usually too narrow, and its spin splittings have had only one test against measurement (Sakano et al., arXiv:1205.3005)."}, "notes": ["The bands, and so the gap, were made self-consistent with spin–orbit coupling, with no atom moved.", "The crystal has an inversion, which with time reversal keeps every level twofold, so no band's spins are split.", "Coordinates of k are in the reciprocal axes of the conventional cell.", "The remaining notes are on the crystal's structure and ground state.", "The gap in r²SCAN+rVV10 is typically 20 to 30% too narrow, by our tests.", "With spin–orbit coupling a gap in r²SCAN+rVV10 is usually too narrow, so it needn't be nearer the real one than the gap without."], "caution": "Some of these results are doubtful; see the notes after them.", "values": {"r²SCAN_gap_without_the_coupling_eV": 1.68, "r²SCAN_gap_with_the_coupling_eV": 1.43, "valence_top_at": "Γ", "conduction_bottom_at": "zone-boundary point k = (0, 1, 0)", "valence_spin_splitting_meV": 0, "valence_spin_splitting_coefficient_α_eV_Å": 0, "conduction_spin_splitting_meV": 0, "conduction_spin_splitting_coefficient_α_eV_Å": 0}, "structure": {"cell": {"a": 4.499, "b": 14.931, "c": 11.73}, "sites": [["Ba", "4c", 0, 0.2498, 0.25], ["Ca", "4a", 0, 0, 0], ["Zn", "4c", 0, 0.5374, 0.25], ["Te", "4c", 0, 0.9302, 0.25], ["Te", "8f", 0, 0.36, 0.5671]], "relaxed_in": "r²SCAN+rVV10", "starting_structure": "a calculated one from the Open Quantum Materials Database"}, "ground_state": {"method": "r²SCAN+rVV10", "program": "dft", "energy_above_hull_meV_per_atom": 18, "magnetic_order": "none"}, "notes_on_the_results": {"notes": ["Without the coupling, the valence edge at Γ has three levels within 161 meV. With it, the second pair of levels there lies 99 meV lower than the first, and the third 482 meV lower. The closest fit to one threefold level has a split-off energy of 417 meV. That doesn't count as a value, since without the coupling another level lies only 201 meV beyond them, and may be among those pairs.", "Without the coupling, the conduction edge isn't a threefold level that lies clear of the other bands, so it gets no split-off energy."]}, "run_times": {"this_property": ["r²SCAN single point, 2 runs (12 atoms): 14 s (24 k-points) and 20 s (120 k-points) on 4 vCPUs (AMD EPYC).", "r²SCAN single point with band energies (12 atoms, 24 k-points, bands at 49 k-points): 10 s on 16 vCPUs (AMD EPYC).", "r²SCAN single point with band energies (12 atoms, 24 k-points, bands at 8 k-points): 13 s on 4 vCPUs (AMD EPYC).", "r²SCAN+SOC single point with band energies (12 atoms, 24 k-points, with a search for the band edges over many further k-points): 22 s on 16 vCPUs (AMD EPYC).", "Together these used 12 vCPU-minutes."]}}